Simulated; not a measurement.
{"material": "amorphous Fe₅₀Ni₃₃P₁₇", "nominal_atomic_percent": {"Fe": 50.0, "Ni": 33.0, "P": 17.0}, "how_its_cells_were_made": "The learned potential PET-OMat-S 1.0 cooled 4 melts of about 100 atoms (starting temperature 1700 K) at 18 to 19 K/ps, with its pressure corrected to DFT's, to 45% of their starting temperature, and then to 300 K in a few ps. VASP, in r²SCAN at one k-point, with collinear spin from a ferromagnetic start, then relaxed each glass's atoms and volume at 0 K. So fast a quench leaves more disorder than a real glass has, and the composition may really crystallise or unmix.", "cell": "Number 1 of 4. One cell's values scatter about the glass's.", "atoms_in_the_cell": {"Fe": 48, "Ni": 32, "P": 16}, "structure": {"method": "A learned potential's quench, relaxed in r²SCAN by VASP.", "cubic_cell_side_angstrom": 10.331, "positions_angstrom": {"Fe": [[5.64, 8.75, 10.29], [5.74, 5.17, 2.37], [0.62, 6.91, 6.17], [7.58, 6.78, 3.44], [4.41, 9.71, 4.24], [3.12, 2.98, 5.03], [7.06, 7.4, 6.29], [2.77, 8.28, 5.89], [5.72, 2.5, 9.31], [1.38, 4.61, 6.03], [7.06, 9.08, 1.98], [6.46, 6.81, 8.69], [9.08, 7.42, 7.65], [5.21, 9.24, 6.46], [7.0, 6.85, 0.89], [10.26, 3.8, 10.11], [5.24, 7.53, 2.43], [10.09, 3.76, 2.37], [8.12, 2.77, 0.7], [8.76, 0.14, 1.09], [5.55, 3.26, 4.27], [0.33, 9.48, 6.17], [7.65, 1.43, 4.91], [3.97, 1.56, 0.59], [3.0, 5.79, 1.79], [4.1, 7.85, 8.6], [9.73, 4.08, 7.33], [0.54, 5.8, 8.48], [4.0, 5.59, 4.23], [4.27, 3.93, 0.43], [6.61, 1.17, 7.16], [9.15, 1.59, 7.05], [4.71, 6.27, 0.08], [0.46, 9.81, 10.29], [2.35, 4.46, 9.48], [5.98, 2.87, 1.82], [7.82, 3.96, 3.59], [7.56, 0.6, 9.26], [8.68, 5.68, 9.55], [9.97, 5.87, 3.49], [4.5, 9.87, 1.85], [8.78, 5.59, 5.56], [1.21, 2.08, 3.49], [8.09, 9.76, 6.29], [3.42, 2.37, 8.39], [1.96, 10.31, 4.44], [9.81, 3.41, 4.83], [8.25, 8.43, 9.9]], "Ni": [[8.84, 1.74, 2.9], [7.93, 3.22, 8.66], [6.71, 8.98, 4.35], [7.44, 3.45, 6.15], [9.73, 1.58, 9.42], [1.78, 1.73, 10.03], [8.94, 9.68, 3.76], [9.48, 9.73, 8.32], [6.31, 0.82, 3.05], [1.19, 2.01, 6.09], [2.66, 6.13, 7.61], [6.33, 5.4, 5.01], [1.75, 4.49, 3.54], [1.29, 8.31, 8.21], [2.02, 0.46, 1.81], [8.38, 5.13, 1.57], [3.84, 1.55, 3.18], [9.23, 7.76, 1.8], [5.04, 2.88, 6.72], [0.57, 8.16, 3.95], [2.29, 6.86, 9.92], [0.52, 5.71, 1.02], [4.79, 6.61, 6.63], [3.43, 0.8, 6.25], [2.05, 3.35, 1.43], [1.27, 0.51, 8.02], [2.94, 9.72, 10.0], [3.02, 7.99, 3.3], [4.85, 4.75, 8.44], [6.57, 4.62, 10.27], [4.94, 0.17, 8.67], [1.35, 7.99, 1.5]], "P": [[9.95, 1.02, 4.88], [0.02, 7.46, 10.0], [0.19, 1.84, 1.24], [3.49, 8.05, 1.0], [1.88, 6.48, 4.36], [6.24, 0.79, 0.77], [5.32, 1.2, 5.17], [7.48, 5.21, 7.47], [3.82, 4.66, 6.44], [0.29, 9.63, 2.39], [9.02, 7.9, 5.16], [5.15, 7.5, 4.72], [3.05, 9.68, 7.76], [3.81, 3.73, 2.74], [1.04, 2.75, 8.18], [6.74, 9.05, 8.15]]}}, "density": {"method": "The volume that VASP's r²SCAN gave after the learned potential's quench.", "known_error": "Against 31 measured amorphous metals it was 3% high on average, and its root-mean-square error in a change was 9%.", "g_per_cm3": 7.61}}